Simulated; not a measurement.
{"formula": "BaSrAu", "space_group": "P3m1", "property": "orbital make-up of the electronic states", "method": {"name": "r²SCAN+rVV10, with Löwdin's projections of the states", "program": "our DFT code", "known_error": "In our tests on 61 crystals, our DFT code and VASP agreed within 0.05 eV on a centre and 1 point on a share nine times in ten, but another choice of orbitals often changes a share by 10 to 60% of itself, and typically moves a centre by 0.1 eV, or by 0.3 for an early metal's d and 0.7 for a metal's p."}, "notes": ["Our DFT code projects the states on free atoms' orbitals, made orthogonal by Löwdin's method, and our own script averages over energy, so counts and shares are approximate.", "A shell's centre is the mean energy of the middle 80% of its filled states, over all its element's atoms, and its marks are the means around their 10% and 90% points. Its count includes its share of the bonds, so a formally empty shell has one too.", "Energies are from the Fermi level, and states are counted down to −12 eV, or −17 for Ba 5p. A shell may have gaps between its marks, so its centre is a mean and needn't be a level. Weight in a distant band can pull a mark far out, and the centre too.", "Densities of states are of both spins, and are converged to about 5%, except beside narrow peaks and in dips. Those at the Fermi level are averaged over about 0.1 eV, so beside a steep edge they take in its tail.", "The rest of the states lies in shells that aren't named, such as most elements' outer s, or in no orbital, as between the atoms. Most metals' empty p shells aren't projected on, so their neighbours' counts and shares take in part of that weight.", "The empty d shells of Ba and Sr are projected on for the shares, and not for the counts.", "The d shells of Ba and Sr are wide enough to take in part of the neighbours' states, so their weight at the Fermi level can be too high.", "These states are calculated without spin–orbit coupling, which would split Au 5d and Ba 5p."], "caution": "The crystal's structure or ground state is in some doubt; see the notes after the results.", "structure": {"cell": {"a": 4.595, "c": 7.372}, "sites": [["Ba", "1a", 0, 0, 0], ["Sr", "1b", "1/3", "2/3", 0.4739], ["Au", "1c", "2/3", "1/3", 0.2497]], "relaxed_in": "r²SCAN+rVV10", "starting_structure": "a calculated one from the Alexandria database"}, "values": {"filled_shells": {"Ba 5p": {"electrons_per_atom": 6.0, "centre_eV": -14.48, "lower_mark_eV": -14.6, "upper_mark_eV": -14.4}, "Au 5d": {"electrons_per_atom": 9.9, "centre_eV": -4.94, "lower_mark_eV": -5.1, "upper_mark_eV": -4.8}}, "states_at_the_fermi_level_per_eV_per_atom": 1.06, "mean_states_per_eV_per_atom_in_ranges_from_the_fermi_level": {"−1.5 to 0 eV": 0.6, "−0.3 to 0 eV": 0.83, "0 to 0.3 eV": 1.0, "0 to 1.5 eV": 1.4}, "shares_at_the_fermi_level_percent": {"Ba 5d": 34, "Sr 4d": 28, "Au 5d": 1, "the rest": 37}, "states_at_the_fermi_level_per_eV_per_atom_of_its_element": {"Ba 5d": 1.09, "Sr 4d": 0.89, "Au 5d": 0.033}}, "ground_state": {"method": "r²SCAN+rVV10", "program": "our DFT code", "energy_above_hull_meV_per_atom": 51, "magnetic_order": "ferromagnetic", "kind_of_order_is_decided_in_this_method": false}, "notes_on_the_results": {"notes": ["Within 1.5 eV of the Fermi level the density of states, per eV and atom and averaged over about 0.1 eV, is highest (2.31) at +1.45 eV. Within 1.5 eV of the Fermi level it is lowest (0.28) at the lower end of that range.", "The remaining notes are on the crystal's structure and ground state.", "Another structure of this formula, one built by analogy with a form of SrCaAu, in space group Pbca, lies 40 meV per atom below the crystal.", "The magnetic order is undecided, since no order with opposed spins was tried. DFT often gives a metal weak moments that the real one lacks, so this one's may not be real."]}, "run_times": {"this_property": ["Our DFT code, r²SCAN+rVV10 single point with density of states, 2 runs (3 atoms, 405 k-points, 2,601-point k-mesh for the density of states, spin-polarised): 22 to 29 s each on 16 vCPUs (AMD EPYC).", "Of these, the runs added for the analysis of the shells (methods run: r²SCAN+rVV10) used 5.9 vCPU-minutes.", "Of these, the runs added for the analysis of the Fermi level (methods run: r²SCAN+rVV10) used 7.7 vCPU-minutes.", "A calculation may also rest on runs that weren't added for it."]}}